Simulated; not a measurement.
{"formula": "Cr2O3", "space_group": "R-3c", "property": "the elastic constants, and the bulk, shear and Young's moduli", "method": {"name": "small strains, starting from the crystal as relaxed in rVV10", "program": "VASP 6.6.1", "run_in": "rVV10", "as_run": ["VASP strained the relaxed crystal, in rVV10."], "in_general": "The cell is strained slightly along each independent direction, its atoms are relaxed, and the elastic constants are read from the stresses, in the ground state's own method and magnetic order. The moduli are Hill's means for a dense polycrystal at 0 K. They say how a perfect crystal gives at first, and nothing of when it yields or breaks. Our DFT code, VASP or ABINIT gives the forces and stresses, and our own scripts fit the constants to them. Outside our DFT code they also relax the atoms, and they correct VASP's stress for its cutoff."}, "notes": ["VASP strained the relaxed crystal, in rVV10."], "values": {"bulk_modulus_in_GPa": 211, "shear_modulus_in_GPa": 99, "Young's_modulus_in_GPa": 256}, "structure": {"cell": {"a": 4.968, "c": 13.851}, "sites": [["Cr", "12c", 0, 0, 0.154], ["O", "18e", 0.3115, 0, 0.25]], "relaxed_in": "rVV10", "starting_structure": "a measured one from the Crystallography Open Database"}, "notes_on_the_results": {"notes": ["Elastic constants in GPa (atoms relaxed under strains of about 1%, x along a and y in the plane of a and b): C₁₁ = 314, C₁₂ = 135, C₁₃ = 171, C₃₃ = 320, C₄₄ = 138, C₁₄ = −26.6.", "A polycrystal, by Hill's mean: bulk modulus 211 GPa, shear modulus 98.7 GPa, Young's modulus 256 GPa, Poisson's ratio 0.30."]}, "run_times": {"this_calculation": ["The learned potential PET-OMat, finite-difference Hessian to precondition DFT's relaxation, 5 runs (10 atoms): 8 to 11 s each on 4 vCPUs (AMD EPYC), summing to 47 s.", "VASP, rVV10 relaxation in a fixed cell for the elastic constants, 5 runs (10 atoms, 6×6×6 k-mesh, spin-polarised): from 3.0 min (3 steps) to 8.4 min (4 steps) on 16 vCPUs, summing to 32 min.", "Together these used 8.5 vCPU-hours."]}}